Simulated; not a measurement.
{"formula": "MgNiNpO6", "space_group": "C2/c", "property": "magnetic ground state among collinear orders", "method": {"name": "r²SCAN+U (U = 2.4 eV on Ni and 1 eV on Np)", "program": "dft", "known_error": "On oxides and halides with a U in our tests, it told rightly whether a magnet has a net moment or is an antiferromagnet in 158 of 184, missed measured ordered moments by 0.3 μB on average, and gave an order to 10 of 11 that really have none."}, "notes": ["The moments are spins alone, and a site's is that within a sphere whose radius is about 0.4 of its atom's shortest bond.", "A label such as O2 counts that element's sites, in the structure's order.", "The values with spin–orbit coupling rest on a further run, with no atom moved and the spins started along c. All the others leave it out.", "In our tests on oxides, the gap in r²SCAN with a U missed measured ones by 0.5 eV on average, and was about as often too wide as too narrow.", "With spin–orbit coupling a gap in r²SCAN+U is usually too narrow, so it needn't be nearer the real one than the gap without."], "caution": "Some of these results are doubtful; see the notes after them.", "structure": {"cell": {"a": 5.239, "b": 8.61, "c": 9.098, "beta": 91.69}, "sites": [["Mg", "4a", 0, 0, 0], ["Ni", "4e", 0, 0.3258, 0.25], ["Np", "4e", 0, 0.6653, 0.25], ["O", "8f", 0.1479, 0.489, 0.3678], ["O", "8f", 0.1607, 0.1709, 0.3636], ["O", "8f", 0.1627, 0.1731, 0.8709]], "relaxed_in": "r²SCAN+U (U = 2.4 eV on Ni and 1 eV on Np)", "starting_structure": "a calculated one from the Alexandria database"}, "values": {"magnetic_order": "antiferromagnetic", "kind_of_order_is_decided_in_this_method": false, "net_moment_μB_per_formula_unit": 0.0, "site_moments_μB": {"Ni": [0.97, -0.97], "O2": [0.04, -0.04], "O1": [0.05, -0.05], "O3": [0.07, -0.07]}, "with_spin_orbit": {"sizes_of_spin_moments_μB": {"Ni": 0.98}}, "without_it_on_the_same_k_points": {"sizes_of_spin_moments_μB": {"Ni": 0.97}}, "list_of_orders_from_another_structure_or_filling": [{"order": "parallel spins (1.2 μB on Ni)", "energy_meV_per_magnetic_atom": 0}, {"order": "spins opposed in none of the Ni–Ni pairs at 5.09 Å and half at 5.42 Å (1.2 μB on Ni)", "energy_meV_per_magnetic_atom": 8.0}, {"order": "spins opposed in none of the Ni–Ni pairs at 5.09 Å and all at 5.42 Å (1.2 μB on Ni)", "energy_meV_per_magnetic_atom": 14.8}, {"order": "the ground state's order (spins opposed in 2/3 of the Ni–Ni pairs at 5.09 Å and half at 5.42 Å)", "energy_meV_per_magnetic_atom": 20}]}, "ground_state": {"method": "r²SCAN+U", "program": "dft", "energy_above_hull_meV_per_atom": 151}, "notes_on_the_results": {"notes": ["By their coarse meshes of k-points, the list's energies can be several meV off.", "The runs in the list of orders had another structure, spin state or filling of the orbitals than the ground state, so their energies don't measure the coupling of its spins.", "The crystal's relaxation began in space group P-31c with 18 atoms in the primitive cell, and didn't keep that symmetry.", "The magnetic order is undecided, since the lowest states are too close to rank with confidence. One of them has a net moment of 1.0 μB per formula unit, and the values are for another. Spins are opposed in half of the Ni–Ni pairs at 5.04 Å and in all at 5.24 Å.", "This is the lowest state found from ten collinear starts. The list's distances and energies, per Ni, are from rougher runs with fewer k-points, on the structure to which parallel spins first relaxed. With the two compared states relaxed and with the full k-points, this state lies 0.6 meV per Ni below parallel spins. The gap depends on the order: in r²SCAN+U and on the same k-points, another state, with a net moment of 1.0 μB per formula unit, has a gap that is 0.21 eV narrower. The list leaves out further states, from +21 up. In the list, the states at 0, +8.0 and +14.8 are metals.", "This order ends lower than in the list, after a relaxation that strains the crystal by up to 3.4% and shifts atoms by up to 0.09 Å.", "Parallel spins gain 205 meV per Ni on leaving the crystal's symmetry, under which the electrons share a degenerate level's orbitals equally. That comes from filling some of those orbitals rather than others, together with the distortion, and mostly from the filling if the atoms hardly move. The comparison of the orders allows for it.", "The electrons with a U may settle in several states, and this is the lowest that a search found in this cell.", "The ground state's band edges weren't searched for again with spin–orbit coupling, so its gap with that may be too wide."]}}